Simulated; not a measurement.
{"formula": "Cu(NH3)2Br", "space_group": "C2/c", "property": "relaxed structure and formation energy", "method": {"name": "r²SCAN+rVV10", "program": "dft", "known_error": "On molecular and organic crystals with hydrogen in our tests, none with a Hubbard U, it put 14 formation energies 0.1 eV per atom below their measured enthalpies, and made volumes 5% too small, on average. Its competing phases and elements may have used one too. Put on one zero, their energies agreed within 0.13 meV per atom in nine of ten, but about one magnetic run in fifty ended in another state."}, "notes": ["The hull is built from a list of measured and predicted phases of these elements, in the same method. Most of those were relaxed by a learned potential and then loosely by DFT, which in a few left the potential's cell as it was.", "In our tests the cohesive energies of 22 transition metals missed by 0.4 eV per atom on average, and a compound carries its elements' errors in proportion.", "The formation energy leaves out zero-point energy, which matters with so much hydrogen, and in our tests those of compounds rich in N–H bonds lay 0.06 to 0.19 eV per atom below their measured enthalpies.", "A label such as H1 counts that element's sites, in the structure's order.", "The formation energy is relative to fcc Cu, N₂ molecules, H₂ molecules and solid Br₂.", "Our list of phases has no other structure of this formula, so none was compared.", "r²SCAN+rVV10 puts Cu's and Ag's filled d levels too high, so such a compound's gap is typically 0.6 to 1.1 eV too narrow, and can close."], "structure": {"cell": {"a": 6.652, "b": 12.671, "c": 5.655, "beta": 114.31}, "sites": [["Cu", "4a", 0, 0, 0], ["N", "8f", 0.1731, 0.1236, 0.0924], ["H", "8f", 0.0856, 0.1915, 0.0773], ["H", "8f", 0.216, 0.3806, 0.7172], ["H", "8f", 0.2383, 0.3689, 1.0181], ["Br", "4e", 0, 0.3701, 0.25]], "relaxed_in": "r²SCAN+rVV10", "before_relaxation": {"source": "a measured one from the Crystallography Open Database", "space_group": "C2/c", "cell": {"a": 6.602, "b": 12.879, "c": 5.861, "beta": 114.91}, "sites": [["Cu", "4a", 0, 0, 0], ["N", "8f", 0.1777, 0.1219, 0.0977], ["H", "8f", 0.119, 0.176, 0.088], ["H", "8f", 0.201, 0.378, 0.726], ["H", "8f", 0.236, 0.371, 0.991], ["Br", "4e", 0, 0.3676, 0.25]]}}, "values": {"formation_energy_eV_per_atom": -0.438, "energy_above_hull_meV_per_atom": 21, "cohesive_energy_eV_per_atom": 3.36, "band_gap_eV": 2.32, "gap_is_direct": true, "least_direct_gap_eV": 2.32, "density_g_per_cm3": 2.71, "volume_Å3_per_atom": 10.86, "magnetic_order": "none", "dimensions_of_bonding": 1, "is_polar": false, "nearest_neighbours_Å": {"N–H": 1.02, "Cu–N": 1.89, "H–Br": 2.44}, "neighbours": {"Cu": "2 N at 1.89 Å (180° apart) and 2 Cu at 2.83 Å", "N": "3 H (1 at 1.02 and 2 at 1.03 Å) and 1 Cu at 1.89 Å", "H1": "1 N at 1.02 Å, facing 1 Br at 2.62 Å (N–H···Br 154°)", "H2": "1 N at 1.03 Å, facing 1 Br at 2.44 Å (N–H···Br 170°)", "H3": "1 N at 1.03 Å, facing 1 Br at 2.44 Å (N–H···Br 173°)", "Br": "4 H at 2.44 Å"}, "lowest_mixture_of_other_formulas": [{"formula": "NH4Br", "space_group": "P-43m", "share_of_atoms": 0.6, "formation_energy_eV_per_atom": -0.6, "structure_is_from": "the Materials Project"}, {"formula": "NH3", "space_group": "P2_13", "share_of_atoms": 0.267, "formation_energy_eV_per_atom": -0.365, "structure_is_from": "the Materials Project"}, {"formula": "Cu", "share_of_atoms": 0.1}, {"formula": "N2", "space_group": "P4_2/mnm", "share_of_atoms": 0.033, "formation_energy_eV_per_atom": -0.047, "structure_is_from": "the Materials Project"}], "energy_above_that_mixture_meV_per_atom": 21}, "measured": ["Measured at 100 K: a = 6.602 Å, b = 12.879 Å, c = 5.861 Å and β = 114.91° (Margraf et al., Chemical Communications, 2003; COD 7104068). The relaxed volume is 3.9% smaller. In the measured cell, the relaxed fractional coordinates put every atom but H within 0.04 Å of its measured place, and every H within 0.29 Å. A measured place of H is often rough, above all where it was found with X-rays, which hardly see H and put it too near the atom that it is bonded to.", "Measured: volume 11.30 Å³/atom (100 K, diffraction)."], "notes_on_the_results": {"notes": ["DFT reaches this structure both by itself and after a learned potential has taken the relaxation's first steps. No distortion of lower symmetry was looked for, except any that an order of spins or orbitals brings, so the crystal may be unstable against one.", "The strongest bonds, judged by their lengths, form chains and single Br atoms, and the shortest contact between those is H–Br at 2.44 Å. Between atoms other than H it is Cu–Br at 3.45 Å.", "The relaxed crystal is itself among the listed phases, one from the Materials Project, and the Materials Project or the COD lists a sample in its space group.", "No moments survive from a start with parallel spins.", "The band gap is direct, at Γ. The valence bands are as high at the zone-boundary point k = (0, 1, 0), to within 0.01 eV. Here k is in the reciprocal axes of the conventional cell."]}, "run_times": {"relaxation_and_ground_state": ["r²SCAN+rVV10 single point, 2 runs (20 atoms, 48 k-points, spin-polarised): 6 to 7 s each on 16 vCPUs (AMD EPYC).", "r²SCAN+rVV10 relaxation, 4 runs (20 atoms): from 7 s (36 k-points, 5 steps) to 13 s (48 k-points, 10 steps) on 16 vCPUs (AMD EPYC), summing to 37 s.", "r²SCAN+rVV10 single point with band energies, 2 runs (20 atoms, 48 k-points): 5 s (bands at 19 k-points) and 7 s (bands at 94 k-points) on 16 vCPUs (AMD EPYC).", "Together these used 17 vCPU-minutes."]}}